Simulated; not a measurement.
{"formula": "SrP3", "space_group": "C2/m", "property": "infrared spectrum", "method": {"name": "r²SCAN, from the harmonic vibrations at Γ and the Born charges", "program": "dft", "known_error": "In our tests of r²SCAN on 200 measured infrared and Raman lines of 41 crystals, half of the frequencies were within 1.6% and nine in ten within 7%, soft ones worst, but no intensity was compared with a measurement."}, "notes": ["By symmetry, the optical modes are 14Ag + 10Bg, seen in Raman spectra alone; and 9Au + 12Bu, seen in infrared spectra alone.", "Only a few kinds of bond are examined in naming a mode's motion, so it may also stretch others.", "The lines are at their harmonic, transverse frequencies. Stability away from Γ wasn't calculated. Intensities are areas, averaged over directions and for a mole of the formula as it's written. A relative one has the largest as 100, and is null where symmetry forbids the line. Brackets give the direction of the field that is absorbed. Only the main shares of the kinetic energy are given."], "structure": {"cell": {"a": 11.533, "b": 7.442, "c": 8.612, "beta": 103.82}, "sites": [["Sr", "4i", 0.0423, 0, 0.2401], ["Sr", "4i", 0.2933, 0, 0.7234], ["P", "4i", 0.3275, 0, 0.3396], ["P", "4i", 0.4154, 0, 0.1338], ["P", "8j", 0.0976, 0.263, 0.5235], ["P", "8j", 0.1513, 0.2476, 0.987]], "relaxed_in": "r²SCAN", "starting_structure": "a calculated one from the Materials Project"}, "values": {"infrared_active_lines": 21, "strongest_line_cm-1": 431, "its_intensity_km_per_mol": 167, "total_intensity_km_per_mol": 698, "highest_polar_longitudinal_frequency_cm-1": 442, "lines": [{"frequency_cm-1": 68, "symmetry": "Bg", "relative_intensity": null, "raman_active": true, "kinetic_energy": "Sr 57%, P 43%"}, {"frequency_cm-1": 79, "symmetry": "Ag", "relative_intensity": null, "raman_active": true, "kinetic_energy": "Sr 88%"}, {"frequency_cm-1": 87, "symmetry": "Bu (⊥ b)", "relative_intensity": 0, "raman_active": false, "kinetic_energy": "Sr 66%, P 34%"}, {"frequency_cm-1": 90, "symmetry": "Bg", "relative_intensity": null, "raman_active": true, "kinetic_energy": "Sr 90%"}, {"frequency_cm-1": 95, "symmetry": "Ag", "relative_intensity": null, "raman_active": true, "kinetic_energy": "Sr 89%"}, {"frequency_cm-1": 96, "symmetry": "Au (∥ b)", "relative_intensity": 36, "raman_active": false, "kinetic_energy": "P 75%, Sr 25%"}, {"frequency_cm-1": 104, "symmetry": "Au (∥ b)", "relative_intensity": 0, "raman_active": false, "kinetic_energy": "Sr 87%"}, {"frequency_cm-1": 105, "symmetry": "Bu (⊥ b)", "relative_intensity": 22, "raman_active": false, "kinetic_energy": "Sr 56%, P 44%"}, {"frequency_cm-1": 109, "symmetry": "Bg", "relative_intensity": null, "raman_active": true, "kinetic_energy": "P 66%, Sr 34%"}, {"frequency_cm-1": 111, "symmetry": "Ag", "relative_intensity": null, "raman_active": true, "kinetic_energy": "Sr 80%, P 20%"}, {"frequency_cm-1": 120, "symmetry": "Ag", "relative_intensity": null, "raman_active": true, "kinetic_energy": "Sr 81%, P 19%"}, {"frequency_cm-1": 125, "symmetry": "Bu (⊥ b)", "relative_intensity": 8, "raman_active": false, "kinetic_energy": "Sr 78%, P 22%"}, {"frequency_cm-1": 129, "symmetry": "Au (∥ b)", "relative_intensity": 30, "raman_active": false, "kinetic_energy": "P 88%"}, {"frequency_cm-1": 132, "symmetry": "Bu (⊥ b)", "relative_intensity": 50, "raman_active": false, "kinetic_energy": "P 54%, Sr 46%"}, {"frequency_cm-1": 148, "symmetry": "Bu (⊥ b)", "relative_intensity": 44, "raman_active": false, "kinetic_energy": "P 56%, Sr 44%"}, {"frequency_cm-1": 152, "symmetry": "Bg", "relative_intensity": null, "raman_active": true, "kinetic_energy": "P 99%"}, {"frequency_cm-1": 168, "symmetry": "Ag", "relative_intensity": null, "raman_active": true, "kinetic_energy": "P 53%, Sr 47%"}, {"frequency_cm-1": 169, "symmetry": "Au (∥ b)", "relative_intensity": 9, "raman_active": false, "kinetic_energy": "P 88%"}, {"frequency_cm-1": 190, "symmetry": "Bg", "relative_intensity": null, "raman_active": true, "kinetic_energy": "P 98%"}, {"frequency_cm-1": 198, "symmetry": "Bu (⊥ b)", "relative_intensity": 45, "raman_active": false, "kinetic_energy": "P 96%"}, {"frequency_cm-1": 201, "symmetry": "Au (∥ b)", "relative_intensity": 24, "raman_active": false, "kinetic_energy": "P 88%"}, {"frequency_cm-1": 214, "symmetry": "Ag", "relative_intensity": null, "raman_active": true, "kinetic_energy": "P 93%"}, {"frequency_cm-1": 215, "symmetry": "Bu (⊥ b)", "relative_intensity": 9, "raman_active": false, "kinetic_energy": "P 98%"}, {"frequency_cm-1": 215, "symmetry": "Bg", "relative_intensity": null, "raman_active": true, "kinetic_energy": "P 84%, Sr 16%"}, {"frequency_cm-1": 235, "symmetry": "Au (∥ b)", "relative_intensity": 0, "raman_active": false, "kinetic_energy": "P 97%"}, {"frequency_cm-1": 237, "symmetry": "Ag", "relative_intensity": null, "raman_active": true, "kinetic_energy": "P 95%"}, {"frequency_cm-1": 241, "symmetry": "Bg", "relative_intensity": null, "raman_active": true, "kinetic_energy": "P 99%"}, {"frequency_cm-1": 251, "symmetry": "Bu (⊥ b)", "relative_intensity": 19, "raman_active": false, "kinetic_energy": "P 95%"}, {"frequency_cm-1": 254, "symmetry": "Ag", "relative_intensity": null, "raman_active": true, "kinetic_energy": "P 98%"}, {"frequency_cm-1": 290, "symmetry": "Ag", "relative_intensity": null, "raman_active": true, "kinetic_energy": "P 99%"}, {"frequency_cm-1": 328, "symmetry": "Bu (⊥ b)", "relative_intensity": 2, "raman_active": false, "kinetic_energy": "P 98%"}, {"frequency_cm-1": 362, "symmetry": "Ag", "relative_intensity": null, "raman_active": true, "kinetic_energy": "P 100%", "motion": "stretches P–P"}, {"frequency_cm-1": 379, "symmetry": "Bu (⊥ b)", "relative_intensity": 0, "raman_active": false, "kinetic_energy": "P 99%", "motion": "stretches P–P"}, {"frequency_cm-1": 395, "symmetry": "Ag", "relative_intensity": null, "raman_active": true, "kinetic_energy": "P 100%", "motion": "stretches P–P"}, {"frequency_cm-1": 405, "symmetry": "Bu (⊥ b)", "relative_intensity": 17, "raman_active": false, "kinetic_energy": "P 100%", "motion": "stretches P–P"}, {"frequency_cm-1": 405, "symmetry": "Au (∥ b)", "relative_intensity": 0, "raman_active": false, "kinetic_energy": "P 100%", "motion": "stretches P–P"}, {"frequency_cm-1": 421, "symmetry": "Bg", "relative_intensity": null, "raman_active": true, "kinetic_energy": "P 100%", "motion": "stretches P–P"}, {"frequency_cm-1": 427, "symmetry": "Ag", "relative_intensity": null, "raman_active": true, "kinetic_energy": "P 100%", "motion": "stretches P–P"}, {"frequency_cm-1": 429, "symmetry": "Au (∥ b)", "relative_intensity": 0, "raman_active": false, "kinetic_energy": "P 100%", "motion": "stretches P–P"}, {"frequency_cm-1": 431, "symmetry": "Au (∥ b)", "relative_intensity": 100, "raman_active": false, "kinetic_energy": "P 100%", "motion": "stretches P–P"}, {"frequency_cm-1": 435, "symmetry": "Bu (⊥ b)", "relative_intensity": 1, "raman_active": false, "kinetic_energy": "P 100%", "motion": "stretches P–P"}, {"frequency_cm-1": 438, "symmetry": "Ag", "relative_intensity": null, "raman_active": true, "kinetic_energy": "P 100%", "motion": "stretches P–P"}, {"frequency_cm-1": 439, "symmetry": "Bg", "relative_intensity": null, "raman_active": true, "kinetic_energy": "P 100%", "motion": "stretches P–P"}, {"frequency_cm-1": 446, "symmetry": "Ag", "relative_intensity": null, "raman_active": true, "kinetic_energy": "P 100%", "motion": "stretches P–P"}, {"frequency_cm-1": 459, "symmetry": "Bg", "relative_intensity": null, "raman_active": true, "kinetic_energy": "P 100%", "motion": "stretches P–P"}]}, "ground_state": {"method": "r²SCAN", "program": "dft", "energy_above_hull_meV_per_atom": 0, "magnetic_order": "none"}, "notes_on_the_results": {"notes": ["The Born charges, as means over directions and each element's atoms, are 2.60 for Sr and −0.87 for P. A line's dipole needn't follow from the mean Born charges, since their principal values run from −1.95 to 1.50 for P.", "The remaining notes are on the crystal's structure and ground state.", "At its size, the gap in r²SCAN is typically 20 to 40% too narrow, by our tests, and can be under half the real one."]}, "run_times": {"this_property": ["r²SCAN DFPT Γ-point phonons, permittivity and Born charges with their ground state (16 atoms, 128 k-points, further k-points of its own for the field's response): 3.6 min on 16 vCPUs (AMD EPYC)."]}}